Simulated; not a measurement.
{"material": "amorphous Hf₆₄Al₃₆ oxynitride with 47% N", "nominal_atomic_percent": {"Al": 14.55, "Hf": 25.87, "N": 28.0, "O": 31.57}, "how_its_cells_were_made": "The learned potential PET-MAD-S 1.6 cooled 6 melts of about 101 atoms (starting temperature 4200 to 4500 K) at 93 to 99 K/ps, with its pressure corrected to DFT's, to 45% of their starting temperature, and then to 300 K in a few ps. VASP, in r²SCAN+rVV10 without spin, then relaxed each glass's atoms and volume at 0 K. Springs kept the hot anions from pairing. So fast a quench leaves more disorder than a real glass has, and the composition may really crystallise or unmix.", "cell": "Number 5 of 6. One cell's values scatter about the glass's.", "atoms_in_the_cell": {"Al": 14, "Hf": 26, "N": 28, "O": 31}, "structure": {"method": "A learned potential's quench, last relaxed in r²SCAN+rVV10 by our DFT code.", "cubic_cell_side_angstrom": 10.561, "positions_angstrom": {"Al": [[8.16, 9.08, 5.34], [2.87, 0.21, 10.23], [9.12, 9.55, 0.5], [9.36, 10.16, 2.96], [3.0, 10.51, 5.44], [6.01, 5.59, 10.23], [8.95, 6.9, 2.92], [6.13, 6.78, 4.82], [5.5, 9.64, 4.31], [1.38, 9.06, 8.04], [1.18, 6.54, 2.84], [1.45, 0.3, 2.66], [6.82, 8.0, 1.48], [3.21, 4.72, 9.83]], "Hf": [[0.61, 8.76, 5.45], [10.36, 1.24, 5.96], [4.13, 7.58, 6.88], [8.05, 2.0, 0.68], [8.48, 3.12, 7.76], [6.34, 0.95, 7.02], [4.78, 0.49, 1.9], [5.77, 10.05, 9.68], [9.01, 10.13, 8.27], [5.24, 4.11, 2.37], [4.58, 2.3, 4.86], [9.37, 6.09, 5.74], [2.94, 2.02, 7.61], [7.48, 1.76, 4.25], [2.52, 4.84, 5.06], [0.78, 7.27, 0.08], [0.49, 2.64, 9.6], [8.84, 5.31, 0.3], [4.05, 7.37, 3.02], [5.58, 4.34, 7.11], [1.26, 5.58, 8.0], [5.23, 2.71, 9.89], [7.08, 7.49, 8.03], [3.75, 7.79, 10.35], [10.07, 3.61, 3.12], [2.32, 3.04, 2.03]], "N": [[7.55, 6.18, 9.49], [4.77, 8.15, 4.95], [4.36, 0.82, 6.37], [3.52, 3.6, 3.62], [2.07, 3.72, 8.78], [6.17, 1.18, 0.45], [6.4, 2.81, 5.66], [5.95, 6.37, 6.61], [5.87, 2.23, 3.02], [4.21, 1.11, 9.09], [4.87, 4.76, 9.03], [9.67, 10.05, 4.72], [4.26, 9.66, 0.46], [3.79, 3.81, 0.81], [9.08, 0.64, 10.11], [2.4, 6.39, 9.56], [3.78, 3.58, 6.37], [2.41, 7.38, 1.62], [6.92, 10.46, 5.01], [6.96, 9.78, 7.98], [6.52, 2.72, 8.3], [8.7, 7.98, 6.74], [0.19, 10.1, 7.15], [5.0, 8.1, 8.69], [5.29, 5.84, 3.48], [2.76, 1.0, 1.5], [10.27, 6.4, 1.59], [8.52, 1.18, 6.99]], "O": [[4.17, 0.25, 3.91], [2.6, 9.12, 6.6], [8.49, 1.06, 2.46], [9.98, 8.61, 9.84], [0.8, 7.5, 7.3], [9.31, 2.62, 4.7], [2.98, 6.01, 6.76], [2.12, 9.1, 9.63], [2.49, 6.69, 4.19], [8.55, 8.78, 2.18], [10.51, 2.7, 7.58], [7.29, 9.01, 0.09], [0.62, 5.07, 6.0], [8.98, 3.38, 9.76], [1.21, 4.71, 3.26], [5.31, 6.9, 0.82], [1.82, 9.85, 4.17], [5.69, 9.02, 2.6], [10.4, 5.73, 9.49], [9.05, 5.27, 3.94], [0.62, 3.31, 0.95], [7.67, 6.45, 1.73], [10.48, 7.35, 4.11], [6.5, 4.09, 0.6], [8.69, 3.69, 1.75], [1.62, 1.07, 9.23], [7.75, 7.5, 4.37], [1.88, 1.34, 5.98], [0.85, 1.89, 3.27], [0.13, 10.05, 1.8], [8.32, 4.84, 6.8]]}}, "density": {"method": "The volume that VASP's r²SCAN+rVV10 gave after the learned potential's quench.", "known_error": "It was 4% from the measured density (root mean square) in 45 oxide glasses and dense films.", "g_per_cm3": 8.33}, "thermal_conductivity": {"method": "Calculated by the harmonic theory of Allen and Feldman, in r²SCAN+rVV10 without spin, by our plane-wave PAW DFT code. That relaxed the cell's atoms again at its volume, to 0.003 eV/Å, and found its force constants by perturbation theory, at 500 eV and Γ. They were interpolated to 4×4×4 wavevectors, with the long-ranged forces of the Born charges. A mode's diffusivity sums its couplings to the others by the heat flux, and we gave that sum's delta function a Gaussian's standard deviation of 1.3 meV, which is four spacings of the lower half of the modes. The modes have Bose–Einstein statistics, and the structure is frozen at every temperature. Anharmonicity, the long free paths of sound waves, any electrons' heat and a film's interfaces are left out.", "known_error": "It usually reads low, and it failed its check on films. For about 55 bulk oxide glasses at room temperature, it gave a median 0.8 of the measured value, and 0.65 to 1.1 for eight in ten. About a quarter of those were measured as diffusivities, which we multiplied by our own heat capacities. For 19 oxide and nitride films the median was 0.8 too, but that range was 0.5 to 1.6, and it predicted the changes between one laboratory's films no better than assuming none. In–Zn and In–Ga–Zn oxides read 0.45 to 0.75, and no oxide of Hf or Zr could be checked. Other temperatures are nearly unchecked, and the cold values can be much lower still, as Si₃N₄'s was at 100 K.", "at_300_k_w_per_m_k": 0.814, "along_x_y_and_z_at_300_k_w_per_m_k": [0.822, 0.72, 0.899], "by_temperature_w_per_m_k": {"100 K": 0.362, "150 K": 0.514, "200 K": 0.641, "250 K": 0.74, "300 K": 0.814, "400 K": 0.91, "500 K": 0.965, "600 K": 0.998}}, "dielectric_response": {"method": "Perturbation theory in r²SCAN+rVV10 by our DFT code, on a shifted 2×2×2 mesh, with the ions' part from the harmonic modes at Γ. One soft mode can dominate that part in a cell.", "known_error": "These weren't themselves checked against measurements. In 356 oxide cells both constants were a median 2% above those of a method in VASP, whose static constant erred by about 25% against measured oxides. That one was 1.6 to 1.8 times too high for five of nine films with much La or Zr, and only 0.4 to 0.6 of the four highest measured constants, those of Nb₂O₅, SrTa₂O₆, LaLuO₃ and a bismuth borate.", "electronic_dielectric_constant": 5.41, "static_dielectric_constant": 20.0, "mean_born_charges_e": {"Al": 2.93, "Hf": 4.78, "N": -3.1, "O": -2.53}}, "run_times": ["r²SCAN+rVV10 relaxation, perturbation theory with a field and Allen–Feldman sums in our DFT code (99 atoms): 644 s on 16 vCPUs (AMD EPYC)."]}